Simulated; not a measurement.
{"series": "Ions by the loss of O from fluoromethoxy radicals, in the gas", "what_changes": "the number of fluorines", "about": "These values are gathered from the members' own records, and the series may have further members that aren't given here. A pair of members is compared in the methods that have both. The methods disagree on it if two put it in opposite orders, each by more than any stated margin, and it's otherwise too close to tell if one is within that margin. Signs are counted likewise. A percentage is null where the mean size is within the margin. Agreement between methods doesn't show that they're right.", "quantities": [{"quantity": "the threshold at 0 K of dissociative attachment, with the electron on what is lost, in eV", "methods_and_checks": ["A threshold is the least energy that an electron has to bring for the parts at rest, with no barrier or resonance calculated, and a negative one means that the step gives out energy. Single points in PySCF, in a triple-zeta basis with diffuse functions (quadruple zeta for CCSD(T)), on ωB97X-D3(BJ) structures, with a shared spin–orbit shift and, unless the value is vertical, zero-point energy. A member may never have been made. Each ion has the lowest form that any start reached. Other isomers weren't searched for, and may lie lower. Thresholds of attachment aren't checked against measurements."], "members": [{"member": "e⁻ + OCH3 → CH3 + O⁻", "ωB97M-V": 2.47, "PBE0-D3(BJ)": 2.56, "r²SCAN-D4": 2.4, "B2GP-PLYP-D3(BJ)": 2.36, "CCSD(T)": 2.37}, {"member": "e⁻ + CH2FO → CH2F + O⁻", "ωB97M-V": 2.97, "PBE0-D3(BJ)": 3.05, "r²SCAN-D4": 2.98, "B2GP-PLYP-D3(BJ)": 2.85, "CCSD(T)": 2.88}, {"member": "e⁻ + CHF2O → CHF2 + O⁻", "ωB97M-V": 2.86, "PBE0-D3(BJ)": 2.89, "r²SCAN-D4": 2.82, "B2GP-PLYP-D3(BJ)": 2.74, "CCSD(T)": 2.8}, {"member": "e⁻ + CF3O → CF3 + O⁻", "ωB97M-V": 2.82, "PBE0-D3(BJ)": 2.8, "r²SCAN-D4": 2.75, "B2GP-PLYP-D3(BJ)": 2.68, "CCSD(T)": 2.76}], "agreement": {"margin": 0.05, "all methods": {"on_each_member's_sign": {"agree": 4, "disagree": 0}, "on_each_pair's_order": {"agree": 5, "disagree": 0, "too_close_to_tell": 1}}, "PBE0-D3(BJ) against ωB97M-V": {"on_each_member's_sign": {"agree": 4, "disagree": 0}, "on_each_pair's_order": {"agree": 5, "disagree": 0, "too_close_to_tell": 1}, "mean_difference": 0.045, "mean_absolute_difference_as_percent_of_the_mean_size": 2.0, "mean_absolute_difference_in_changes_between_members_as_percent_of_their_mean_size": 24.7}, "r²SCAN-D4 against ωB97M-V": {"on_each_member's_sign": {"agree": 4, "disagree": 0}, "on_each_pair's_order": {"agree": 5, "disagree": 0, "too_close_to_tell": 1}, "mean_difference": -0.0425, "mean_absolute_difference_as_percent_of_the_mean_size": 1.7, "mean_absolute_difference_in_changes_between_members_as_percent_of_their_mean_size": 17.5}, "B2GP-PLYP-D3(BJ) against ωB97M-V": {"on_each_member's_sign": {"agree": 4, "disagree": 0}, "on_each_pair's_order": {"agree": 5, "disagree": 0, "too_close_to_tell": 1}, "mean_difference": -0.122, "mean_absolute_difference_as_percent_of_the_mean_size": 4.4, "mean_absolute_difference_in_changes_between_members_as_percent_of_their_mean_size": 5.8}, "CCSD(T) against ωB97M-V": {"on_each_member's_sign": {"agree": 4, "disagree": 0}, "on_each_pair's_order": {"agree": 5, "disagree": 0, "too_close_to_tell": 1}, "mean_difference": -0.0775, "mean_absolute_difference_as_percent_of_the_mean_size": 2.8, "mean_absolute_difference_in_changes_between_members_as_percent_of_their_mean_size": 9.7}}}, {"quantity": "the threshold at 0 K of dissociative ionisation, in eV", "methods_and_checks": ["A threshold is the least energy that an electron has to bring for the parts at rest, with no barrier or resonance calculated, and a negative one means that the step gives out energy. Single points in PySCF, in a triple-zeta basis with diffuse functions (quadruple zeta for CCSD(T)), on ωB97X-D3(BJ) structures, with a shared spin–orbit shift and, unless the value is vertical, zero-point energy. A member may never have been made. Each ion has the lowest form that any start reached. Other isomers weren't searched for, and may lie lower. The check that follows covers only the members that are marked as within it. On 16 measured thresholds of dissociative ionisation (of halomethanes, three hydrides and three carbonyls), ωB97M-V is off by a mean of 0.25 eV (2.1%), which passes the limit of 3% that was set beforehand, as do its trends."], "members": [{"member": "e⁻ + OCH3 → CH3⁺ + O + 2 e⁻", "ωB97M-V": 13.67, "PBE0-D3(BJ)": 13.92, "r²SCAN-D4": 14.05, "B2GP-PLYP-D3(BJ)": 13.51, "CCSD(T)": 13.57}, {"member": "e⁻ + CH2FO → CH2F⁺ + O + 2 e⁻", "ωB97M-V": 13.38, "PBE0-D3(BJ)": 13.57, "r²SCAN-D4": 13.72, "B2GP-PLYP-D3(BJ)": 13.24, "CCSD(T)": 13.27}, {"member": "e⁻ + CHF2O → CHF2⁺ + O + 2 e⁻", "ωB97M-V": 12.92, "PBE0-D3(BJ)": 13.04, "r²SCAN-D4": 13.13, "B2GP-PLYP-D3(BJ)": 12.82, "CCSD(T)": 12.86}, {"member": "e⁻ + CF3O → CF3⁺ + O + 2 e⁻", "ωB97M-V": 13.2, "PBE0-D3(BJ)": 13.25, "r²SCAN-D4": 13.36, "B2GP-PLYP-D3(BJ)": 13.12, "CCSD(T)": 13.18}], "agreement": {"margin": 0.05, "all methods": {"on_each_member's_sign": {"agree": 4, "disagree": 0}, "on_each_pair's_order": {"agree": 6, "disagree": 0}}, "PBE0-D3(BJ) against ωB97M-V": {"on_each_member's_sign": {"agree": 4, "disagree": 0}, "on_each_pair's_order": {"agree": 6, "disagree": 0}, "mean_difference": 0.152, "mean_absolute_difference_as_percent_of_the_mean_size": 1.1, "mean_absolute_difference_in_changes_between_members_as_percent_of_their_mean_size": 27.6}, "r²SCAN-D4 against ωB97M-V": {"on_each_member's_sign": {"agree": 4, "disagree": 0}, "on_each_pair's_order": {"agree": 6, "disagree": 0}, "mean_difference": 0.273, "mean_absolute_difference_as_percent_of_the_mean_size": 2.1, "mean_absolute_difference_in_changes_between_members_as_percent_of_their_mean_size": 32.5}, "B2GP-PLYP-D3(BJ) against ωB97M-V": {"on_each_member's_sign": {"agree": 4, "disagree": 0}, "on_each_pair's_order": {"agree": 6, "disagree": 0}, "mean_difference": -0.12, "mean_absolute_difference_as_percent_of_the_mean_size": 0.9, "mean_absolute_difference_in_changes_between_members_as_percent_of_their_mean_size": 11.5}, "CCSD(T) against ωB97M-V": {"on_each_member's_sign": {"agree": 4, "disagree": 0}, "on_each_pair's_order": {"agree": 6, "disagree": 0}, "mean_difference": -0.0725, "mean_absolute_difference_as_percent_of_the_mean_size": 0.5, "mean_absolute_difference_in_changes_between_members_as_percent_of_their_mean_size": 12.8}}}, {"quantity": "the threshold at 0 K of dissociative attachment, with the electron on what remains, in eV", "methods_and_checks": ["A threshold is the least energy that an electron has to bring for the parts at rest, with no barrier or resonance calculated, and a negative one means that the step gives out energy. Single points in PySCF, in a triple-zeta basis with diffuse functions (quadruple zeta for CCSD(T)), on ωB97X-D3(BJ) structures, with a shared spin–orbit shift and, unless the value is vertical, zero-point energy. A member may never have been made. Each ion has the lowest form that any start reached. Other isomers weren't searched for, and may lie lower. Thresholds of attachment aren't checked against measurements."], "members": [{"member": "e⁻ + OCH3 → CH3⁻ + O", "ωB97M-V": 3.88, "PBE0-D3(BJ)": 4.0, "r²SCAN-D4": 4.02, "B2GP-PLYP-D3(BJ)": 3.78, "CCSD(T)": 3.71}, {"member": "e⁻ + CH2FO → CH2F⁻ + O", "ωB97M-V": 4.22, "PBE0-D3(BJ)": 4.4, "r²SCAN-D4": 4.47, "B2GP-PLYP-D3(BJ)": 4.13, "CCSD(T)": 4.09}, {"member": "e⁻ + CHF2O → CHF2⁻ + O", "ωB97M-V": 3.58, "PBE0-D3(BJ)": 3.78, "r²SCAN-D4": 3.84, "B2GP-PLYP-D3(BJ)": 3.51, "CCSD(T)": 3.48}, {"member": "e⁻ + CF3O → CF3⁻ + O", "ωB97M-V": 2.45, "PBE0-D3(BJ)": 2.67, "r²SCAN-D4": 2.73, "B2GP-PLYP-D3(BJ)": 2.4, "CCSD(T)": 2.38}], "agreement": {"margin": 0.05, "all methods": {"on_each_member's_sign": {"agree": 4, "disagree": 0}, "on_each_pair's_order": {"agree": 6, "disagree": 0}}, "PBE0-D3(BJ) against ωB97M-V": {"on_each_member's_sign": {"agree": 4, "disagree": 0}, "on_each_pair's_order": {"agree": 6, "disagree": 0}, "mean_difference": 0.18, "mean_absolute_difference_as_percent_of_the_mean_size": 5.1, "mean_absolute_difference_in_changes_between_members_as_percent_of_their_mean_size": 5.7}, "r²SCAN-D4 against ωB97M-V": {"on_each_member's_sign": {"agree": 4, "disagree": 0}, "on_each_pair's_order": {"agree": 6, "disagree": 0}, "mean_difference": 0.232, "mean_absolute_difference_as_percent_of_the_mean_size": 6.6, "mean_absolute_difference_in_changes_between_members_as_percent_of_their_mean_size": 7.7}, "B2GP-PLYP-D3(BJ) against ωB97M-V": {"on_each_member's_sign": {"agree": 4, "disagree": 0}, "on_each_pair's_order": {"agree": 6, "disagree": 0}, "mean_difference": -0.0775, "mean_absolute_difference_as_percent_of_the_mean_size": 2.2, "mean_absolute_difference_in_changes_between_members_as_percent_of_their_mean_size": 3.0}, "CCSD(T) against ωB97M-V": {"on_each_member's_sign": {"agree": 4, "disagree": 0}, "on_each_pair's_order": {"agree": 6, "disagree": 0}, "mean_difference": -0.118, "mean_absolute_difference_as_percent_of_the_mean_size": 3.3, "mean_absolute_difference_in_changes_between_members_as_percent_of_their_mean_size": 5.9}}}]}